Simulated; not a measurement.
{"formula": "BaSi2", "space_group": "P-3m1", "property": "electric field gradients and quadrupole couplings", "method": {"name": "r²SCAN", "program": "dft", "known_error": "In our tests on 74 crystals, 83 quadrupole couplings of various elements lay typically 10% from the measured ones, and within 25% four times in five, though small ones can be far off."}, "notes": ["The gradients are for atoms at rest. Vzz is the tensor's principal value of largest size. A coupling is the size of eQVzz/h, for the isotope's tabulated quadrupole moment Q (Stone, IAEA, INDC(NDS)-0833, 2021).", "The remaining notes are on the crystal's structure and ground state.", "The measured crystal that matches it was made under high pressure, and may be only metastable at normal pressure.", "A real form can lie above another if it is made at high pressure or temperature. DFT can also misrank two forms, as r²SCAN puts rutile above anatase, and hcp Co above bcc."], "caution": "Some of these results are doubtful; see the notes after them.", "values": {"sites": {"Ba": {"Vzz_1e21_V_per_m2": -2.16, "asymmetry": 0.0, "Vzz_axis": "along c", "isotope": "137Ba", "quadrupole_coupling_size_MHz": 12.3, "highest_NQR_line_MHz": 6.17}, "Si": {"Vzz_1e21_V_per_m2": -2.75, "asymmetry": 0.0}}}, "structure": {"cell": {"a": 4.058, "c": 5.37}, "sites": [["Ba", "1a", 0, 0, 0], ["Si", "2d", "1/3", "2/3", 0.4365]], "relaxed_in": "r²SCAN", "starting_structure": "a measured one from the Crystallography Open Database"}, "ground_state": {"method": "r²SCAN", "program": "dft", "energy_above_hull_meV_per_atom": 31, "magnetic_order": "none"}, "notes_on_the_results": {"notes": ["At Si, a coarser mesh of k-points may change the gradient by up to a quarter, or by 0.04 × 10²¹ V/m² where it is small.", "The remaining notes are on the crystal's structure and ground state.", "The crystal lies 31 meV per atom above another structure of this formula, one from the Materials Project in space group Pnma."]}, "run_times": {"this_property": ["r²SCAN single point with electric field gradients (3 atoms, 16,128 k-points): 10 s on 16 vCPUs (AMD EPYC).", "r²SCAN single point with electric field gradients (3 atoms, 6,000 k-points): 14 s on 4 vCPUs (AMD EPYC).", "Together these used 3.6 vCPU-minutes."]}}